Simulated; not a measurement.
{"formula": "Ti2AlN", "space_group": "P6_3/mmc", "property": "sound speeds, the Debye temperature, and rough estimates of the thermal conductivity", "method": {"name": "Christoffel's equation for sound, starting from the crystal as relaxed in AM05", "program": "VASP 6.6.1", "run_in": "AM05", "by_quantity": ["Debye temperature, longitudinal speed of sound, transverse speed of sound: AM05, from the elastic constants"], "in_general": "The elastic constants, from strained cells in the ground state's own method, give the speeds and the Debye temperature. Cahill's model gives the conductivity of a glass, and Slack's formula a rough one for the crystal, with no scattering calculated and the anharmonicity guessed from Poisson's ratio. In our test on 51 measured crystals, with r²SCAN's elastic constants, Slack's was typically off by a factor of 2.6, either way. The ground state's own program gives the stresses. Our own scripts fit the elastic constants to them, and apply the published formulas."}, "structure": {"cell": {"a": 2.959, "c": 13.548}, "sites": [["Ti", "4f", "1/3", "2/3", 0.5849], ["Al", "2c", "1/3", "2/3", 0.25], ["N", "2a", 0, 0, 0]], "relaxed_in": "AM05", "starting_structure": "a calculated one from the Materials Project"}, "values": {"longitudinal_sound_speed_of_a_polycrystal_in_km/s": 8.71, "shear_sound_speed_of_a_polycrystal_in_km/s": 5.35, "Debye_mean_of_the_sound_speeds_in_km/s": 5.9, "highest_sound_speed_in_any_direction_in_km/s": 8.83, "lowest_sound_speed_in_any_direction_in_km/s": 5.01, "acoustic_impedance_of_a_polycrystal_in_MRayl": 38.5, "Debye_temperature_from_the_elastic_constants_in_K": 750, "least_lattice_thermal_conductivity_at_300_K_by_Cahill's_model_in_W/(m_K)": 1.43, "lattice_thermal_conductivity_at_300_K_by_Slack's_formula_in_W/(m_K)": null}, "notes_on_the_results": {"notes": ["Sound, from the elastic constants by VASP's AM05: in a polycrystal 8.71 km/s lengthwise and 5.35 in shear, from a bulk modulus of 167 GPa, a shear modulus of 126 GPa and a density of 4.42 g/cm³. Its acoustic impedance is 38.5 MRayl.", "The three waves' speeds in km/s are 8.68, 5.52 and 5.41 along a; 8.30, 5.52 and 5.52 along c. Over all directions they range from 5.01 to 8.83.", "Debye temperature: 750 K, from a mean speed of 5.90 km/s, which is over the single crystal's directions and weights the slowest waves most.", "Cahill's model gives 1.43 W/(m K) at 300 K for the conductivity that its lattice would have as a glass, which is roughly the least that it could have.", "In AM05 it is a metal, whose electrons carry and scatter heat, so Slack's estimate is left out."]}, "run_times": {"this_calculation": ["The learned potential PET-OMat, finite-difference Hessian to precondition DFT's relaxation, 4 runs (8 atoms): 13 to 14 s each on 4 vCPUs (AMD EPYC), summing to 54 s.", "VASP, AM05 relaxation in a fixed cell for the elastic constants, 4 runs (8 atoms, 2,645 k-points, 3 steps): 4.5 to 31 min each on 16 vCPUs, summing to 57 min.", "Together these used 15 vCPU-hours."]}}